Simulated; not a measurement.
{"material": "amorphous SiO₂/largely crystalline HfO₂ with an oxide layer of 75% Zr and 25% Pr", "family": "dipole layers between amorphous silica and largely crystalline hafnia", "design": {"dopant": "Pr", "codopant": "Zr", "share": 75}, "added_cations_1e14_per_cm2": {"Pr": 1.81, "Zr": 5.44}, "method": "Learned potentials made this structure. NEP89 quenched the two films, and PET-MAD relaxed them, and then, with every mass set to 25 u, melted the middle of the stack at 5000 K, held it at 3200 K for 4.5 ps, cooled it to 1400 K in 9 ps and then to 100 K, and relaxed it. r²SCAN in our DFT code at 500 eV (PAW, Γ point, dipole correction) then relaxed it for up to 12 steps, towards 0.12 eV/Å. Atoms tagged 0 stayed where the potentials put them, and those tagged 2 moved as one body. The undoped stacks' and crystalline oxides' values were calculated beforehand in our DFT code, with the same PAW files. A threshold shift is the vacuum step of a blank, which is the same stack with a layer of HfO₂, less this stack's. The learned potential is poor for open 4f shells, so it melted La in place of Pr, and only the DFT relaxation tells the two apart. There Pr is trivalent, with its 4f electrons held in the core, so their levels are left out of the gap.", "check_against_measurements": "This method missed its check: for six elements, differences between mean shifts were 0.32 V off, where 0.25 was allowed and predicting no change gives 0.44. That supports a large change's direction, and not its size. The other quantities are unchecked. No measured shift was compared for Pr. No measured shift was compared for Zr.", "limits": "There is no silicon channel, gate metal or fixed charge, and the layer was put at the interface by hand. The potentials have no explicit long-range electrostatics. PET-MAD's energies favour large dipoles more than r²SCAN's do, so it probably exaggerates differences between layers. The slab's free faces can set its gap. The melt's height is fixed by an assumed volume for each oxide, which the added thickness mostly repeats.", "note": "This is one small glass. Its step scatters from glass to glass by 0.6 to 1.2 V, depending on the layer, so only the mean of many is a prediction. A state's shares are as our DFT code divides it among the atoms, and another division would give other shares.", "caution": "Some of these results are doubtful; see the notes after them.", "zero_of_the_shifts": "The blank only adds HfO₂ to HfO₂, which should shift nothing, yet its vacuum step lies 0.26 ± 0.05 V from that of the stack with no layer, for an unknown cause. So the zero of these shifts is unsure by about that much, and those from the blank were mostly more negative than the measured ones.", "threshold_shift_of_all_cells_V": {"mean": -0.261, "standard_error": 0.068, "cells": 128, "mean_from_the_stack_with_no_layer": 0.004}, "r2SCAN": {"vacuum_step_hafnia_less_silica_eV": -0.794, "slab_gap_eV": 4.202, "highest_filled_state_shares": {"Si": 0.0, "O": 0.95, "Hf": 0.04, "Zr": 0.0, "Pr": 0.0}, "lowest_empty_state_shares": {"Si": 0.32, "O": 0.53, "Hf": 0.02, "Zr": 0.12, "Pr": 0.01}, "threshold_shift_V": -1.228, "largest_force_left_eV_per_angstrom": 0.084, "dopants": {"Pr": {"effective_coordination_number": 5.01, "oxygen_bond_angstrom": 2.381, "share_of_its_oxygens_on_Si": 0.33, "share_of_its_oxygens_on_Hf": 0.58}, "Zr": {"effective_coordination_number": 5.44, "oxygen_bond_angstrom": 2.078, "share_of_its_oxygens_on_Si": 0.34, "share_of_its_oxygens_on_Hf": 0.62}}, "Si_O_Si_bridges": 43, "oxygens_on_one_Si": 10, "O_O_bonds": 0}, "structure_from_the_learned_potentials": {"cell_angstrom": [10.5, 10.5, 29.0], "elements": "Si O Si O Si O Si Si O O O Si O Si O O O Si O O O O Si O Si O O O O Si O O O O O O Si Si Si Si Si O O O O O Si O O O O O O O O O Si O O O Si Si O O O Si O Si O O Si Si O O Hf Hf O O Hf O Hf O O O O Hf Hf O Hf O Hf O O Hf O O O O O Hf O Hf O O O O Hf O O O O Hf O O Hf O O Hf Hf O O Hf O Hf Hf O Hf O O O Hf O O O Hf O O O O O O Hf Hf O O O O O O O O Zr O O Zr Pr O O O O Zr O Pr Zr Zr Zr O", "tags": "01010000111111011111110110011001001011101000011110000010000101001101001012122112212112211222111221112121111122121111221112221212122122122212122211111111111111111111111", "positions_angstrom": [[3.743, 9.258, 7.119], [6.227, 2.143, 10.49], [0.996, 9.025, 6.278], [9.517, 1.802, 16.544], [5.669, 6.847, 7.285], [3.729, 0.395, 7.333], [1.188, 6.043, 5.958], [9.689, 3.949, 5.727], [3.976, 0.912, 10.853], [1.852, 6.536, 12.695], [0.019, 3.176, 12.155], [8.744, 0.988, 9.155], [1.244, 7.717, 10.311], [0.161, 2.959, 10.553], [6.398, 7.084, 8.71], [3.975, 5.276, 13.004], [6.737, 2.81, 18.03], [5.225, 4.674, 12.245], [0.139, 4.367, 9.721], [6.175, 9.913, 10.656], [5.542, 3.396, 13.256], [6.837, 4.611, 9.439], [3.985, 4.706, 6.08], [9.739, 0.956, 13.667], [5.545, 0.826, 11.166], [5.349, 4.508, 5.154], [6.988, 3.467, 6.987], [9.325, 2.062, 10.215], [2.117, 0.806, 12.596], [10.188, 5.199, 8.392], [9.614, 4.097, 7.354], [8.631, 10.014, 9.883], [8.946, 6.193, 8.677], [3.477, 3.138, 6.318], [9.904, 6.648, 11.991], [4.702, 2.614, 8.4], [6.705, 2.28, 13.427], [2.751, 5.881, 13.864], [5.612, 3.403, 9.629], [4.295, 1.884, 7.015], [9.501, 2.501, 13.223], [2.595, 9.152, 5.97], [4.532, 5.652, 7.33], [8.241, 4.316, 5.021], [0.747, 9.041, 7.888], [4.707, 4.159, 10.76], [0.804, 7.478, 11.916], [7.705, 7.45, 10.516], [7.918, 8.946, 12.395], [8.18, 1.117, 5.983], [0.695, 7.567, 5.611], [9.844, 1.242, 7.993], [0.072, 10.287, 5.789], [0.232, 5.026, 5.14], [1.781, 10.203, 10.084], [2.716, 5.594, 5.554], [6.854, 4.629, 5.836], [5.634, 1.477, 6.203], [7.288, 1.22, 8.394], [8.009, 2.628, 12.576], [9.772, 1.103, 6.341], [7.612, 9.139, 10.822], [5.046, 8.304, 6.782], [3.22, 8.6, 8.512], [6.541, 5.598, 12.131], [7.485, 6.16, 9.399], [6.85, 6.189, 6.346], [1.729, 8.846, 9.219], [0.929, 5.877, 7.569], [10.278, 2.436, 5.543], [2.341, 0.903, 11.01], [7.044, 1.832, 6.898], [4.181, 3.267, 18.285], [3.006, 3.124, 21.966], [5.328, 1.333, 18.383], [1.758, 6.616, 23.552], [5.861, 4.871, 23.976], [4.18, 6.559, 18.345], [2.57, 10.052, 19.717], [0.611, 4.867, 23.979], [1.758, 3.119, 23.552], [6.764, 1.328, 20.128], [8.256, 3.118, 21.966], [2.832, 9.846, 14.971], [6.833, 4.755, 19.951], [9.67, 8.367, 22.448], [7.008, 3.119, 23.553], [1.168, 10.237, 18.205], [5.502, 4.868, 18.501], [0.614, 8.367, 23.973], [4.42, 8.371, 22.448], [5.535, 10.12, 22.163], [6.76, 6.725, 18.424], [2.846, 6.672, 19.887], [1.188, 3.213, 17.743], [0.613, 1.369, 23.975], [8.255, 6.622, 21.966], [9.535, 3.478, 14.522], [1.616, 8.222, 19.723], [5.435, 8.374, 18.718], [3.054, 4.872, 23.924], [8.226, 6.792, 19.905], [0.284, 6.615, 22.163], [8.541, 8.207, 16.826], [5.464, 8.13, 16.519], [3.381, 6.964, 14.867], [7.954, 10.124, 19.87], [9.338, 8.471, 20.319], [0.286, 3.119, 22.162], [3.004, 10.118, 21.965], [1.562, 1.79, 15.084], [9.671, 4.867, 22.449], [4.803, 1.134, 16.502], [9.37, 1.358, 20.281], [10.446, 4.823, 18.586], [9.757, 4.731, 16.617], [8.305, 1.372, 23.924], [1.757, 10.117, 23.549], [0.758, 3.478, 15.689], [9.154, 3.229, 18.501], [4.139, 8.356, 20.349], [9.671, 1.37, 22.448], [5.862, 1.369, 23.978], [7.006, 6.62, 23.551], [7.825, 3.001, 19.968], [3.055, 8.369, 23.923], [0.009, 8.552, 17.692], [3.054, 1.371, 23.918], [4.065, 1.289, 20.072], [8.302, 4.87, 23.921], [4.42, 4.87, 22.449], [9.384, 4.935, 20.347], [8.306, 8.37, 23.924], [8.254, 10.121, 21.967], [2.833, 3.165, 19.761], [5.534, 3.12, 22.164], [3.005, 6.62, 21.966], [5.863, 8.372, 23.975], [6.849, 8.414, 20.197], [0.282, 10.118, 22.162], [3.804, 9.614, 18.158], [4.422, 1.369, 22.447], [7.008, 10.119, 23.553], [5.534, 6.621, 22.161], [7.089, 2.09, 14.99], [1.992, 4.708, 14.732], [10.468, 9.572, 15.745], [6.488, 10.108, 18.286], [5.889, 0.954, 12.805], [1.689, 4.976, 19.631], [1.595, 2.216, 10.354], [3.314, 8.388, 16.229], [1.58, 1.553, 19.857], [4.167, 4.844, 20.329], [8.173, 3.4, 16.465], [8.339, 10.386, 15.844], [1.644, 7.672, 17.004], [9.151, 10.292, 18.209], [7.767, 6.857, 14.496], [9.788, 6.707, 18.508], [7.094, 6.96, 16.326], [0.681, 8.864, 12.739], [3.802, 1.519, 14.669], [0.941, 10.314, 14.093], [8.059, 6.901, 12.608], [10.496, 1.396, 18.477], [6.677, 4.935, 16.627]]}, "structure_after_r2SCAN": {"cell_angstrom": [10.5, 10.5, 29.0], "elements": "Si O Si O Si O Si Si O O O Si O Si O O O Si O O O O Si O Si O O O O Si O O O O O O Si Si Si Si Si O O O O O Si O O O O O O O O O Si O O O Si Si O O O Si O Si O O Si Si O O Hf Hf O O Hf O Hf O O O O Hf Hf O Hf O Hf O O Hf O O O O O Hf O Hf O O O O Hf O O O O Hf O O Hf O O Hf Hf O O Hf O Hf Hf O Hf O O O Hf O O O Hf O O O O O O Hf Hf O O O O O O O O Zr O O Zr Pr O O O O Zr O Pr Zr Zr Zr O", "tags": "01010000111111011111110110011001001011101000011110000010000101001101001012122112212112211222111221112121111122121111221112221212122122122212122211111111111111111111111", "positions_angstrom": [[3.743, 9.258, 7.119], [6.225, 2.246, 10.462], [0.996, 9.025, 6.278], [9.641, 2.41, 16.362], [5.669, 6.847, 7.285], [3.729, 0.395, 7.333], [1.188, 6.043, 5.958], [9.689, 3.949, 5.727], [3.993, 1.007, 10.875], [1.875, 6.63, 12.636], [0.095, 3.242, 12.071], [8.746, 1.034, 9.161], [1.249, 7.791, 10.302], [0.2, 3.004, 10.484], [6.398, 7.084, 8.71], [4.195, 5.758, 12.876], [6.91, 3.041, 17.621], [5.256, 4.904, 12.066], [0.179, 4.427, 9.71], [6.192, 10.007, 10.696], [5.455, 3.61, 13.087], [6.849, 4.625, 9.352], [3.985, 4.706, 6.08], [9.583, 1.208, 13.605], [5.571, 0.935, 11.161], [5.349, 4.508, 5.154], [6.988, 3.467, 6.987], [9.339, 2.139, 10.179], [2.009, 0.98, 12.453], [10.188, 5.199, 8.392], [9.614, 4.097, 7.354], [8.656, 10.095, 9.937], [8.946, 6.193, 8.677], [3.477, 3.138, 6.318], [9.936, 6.71, 11.948], [4.702, 2.614, 8.4], [6.688, 2.565, 13.3], [2.857, 6.048, 13.767], [5.606, 3.48, 9.577], [4.295, 1.884, 7.015], [9.456, 2.754, 13.111], [2.595, 9.152, 5.97], [4.532, 5.652, 7.33], [8.241, 4.316, 5.021], [0.747, 9.041, 7.888], [4.669, 4.304, 10.644], [0.81, 7.577, 11.898], [7.76, 7.564, 10.467], [7.906, 8.989, 12.42], [8.18, 1.117, 5.983], [0.695, 7.567, 5.611], [9.844, 1.242, 7.993], [0.072, 10.287, 5.789], [0.232, 5.026, 5.14], [1.832, 10.268, 10.003], [2.716, 5.594, 5.554], [6.854, 4.629, 5.836], [5.634, 1.477, 6.203], [7.288, 1.22, 8.394], [7.977, 2.937, 12.425], [9.772, 1.103, 6.341], [7.624, 9.207, 10.842], [5.046, 8.304, 6.782], [3.22, 8.6, 8.512], [6.651, 5.685, 11.835], [7.49, 6.19, 9.43], [6.85, 6.189, 6.346], [1.739, 8.878, 9.203], [0.929, 5.877, 7.569], [10.278, 2.436, 5.543], [2.351, 0.996, 10.896], [7.044, 1.832, 6.898], [4.22, 3.902, 18.022], [2.866, 3.788, 21.66], [5.224, 1.947, 17.974], [1.618, 7.28, 23.246], [5.721, 5.535, 23.67], [4.029, 7.279, 18.02], [2.502, 10.725, 19.454], [0.471, 5.531, 23.673], [1.618, 3.782, 23.246], [6.594, 1.939, 19.887], [8.116, 3.782, 21.66], [2.74, 10.142, 14.787], [6.716, 5.326, 19.614], [9.53, 9.03, 22.142], [6.868, 3.783, 23.247], [1.093, 10.873, 17.982], [5.297, 5.613, 18.291], [0.473, 9.031, 23.666], [4.28, 9.034, 22.142], [5.395, 10.784, 21.857], [6.615, 7.375, 18.158], [2.65, 7.384, 19.566], [1.248, 3.748, 17.596], [0.473, 2.033, 23.669], [8.115, 7.286, 21.66], [9.545, 3.86, 14.296], [1.441, 8.938, 19.59], [5.338, 9.048, 18.422], [2.914, 5.536, 23.618], [8.097, 7.402, 19.614], [0.144, 7.279, 21.857], [8.368, 8.79, 16.502], [5.373, 8.666, 16.19], [3.235, 7.141, 14.877], [7.799, 10.771, 19.592], [9.218, 9.092, 19.964], [0.146, 3.783, 21.856], [2.864, 10.782, 21.658], [1.408, 2.047, 14.887], [9.53, 5.531, 22.143], [4.629, 1.791, 16.149], [9.213, 1.998, 20.006], [10.378, 5.469, 18.299], [9.87, 5.235, 16.313], [8.165, 2.036, 23.618], [1.617, 10.781, 23.243], [0.743, 3.78, 15.529], [9.115, 3.896, 18.252], [4.014, 9.014, 20.041], [9.531, 2.033, 22.142], [5.722, 2.033, 23.672], [6.866, 7.283, 23.245], [7.695, 3.568, 19.646], [2.915, 9.033, 23.617], [-0.081, 9.145, 17.601], [2.914, 2.034, 23.611], [3.936, 1.926, 19.703], [8.162, 5.534, 23.615], [4.28, 5.534, 22.143], [9.283, 5.629, 20.055], [8.166, 9.033, 23.618], [8.114, 10.784, 21.661], [2.726, 3.777, 19.42], [5.394, 3.783, 21.858], [2.865, 7.283, 21.66], [5.723, 9.036, 23.669], [6.714, 9.068, 19.922], [0.142, 10.782, 21.856], [3.709, 10.226, 17.846], [4.282, 2.033, 22.141], [6.868, 10.783, 23.247], [5.394, 7.285, 21.855], [7.135, 2.536, 14.845], [2.276, 4.685, 14.485], [10.433, 9.966, 15.668], [6.42, 10.721, 17.929], [5.927, 1.163, 12.785], [1.592, 5.634, 19.35], [1.629, 2.288, 10.188], [3.222, 8.72, 16.087], [1.467, 2.186, 19.703], [4.03, 5.545, 20.01], [8.154, 3.996, 16.208], [8.286, 11.022, 15.772], [1.577, 8.12, 17.078], [9.086, 10.891, 17.992], [7.742, 6.672, 14.428], [9.578, 7.286, 18.166], [7.012, 7.478, 16.088], [0.642, 8.964, 12.706], [3.576, 1.949, 14.266], [0.844, 10.536, 13.982], [8.111, 6.958, 12.576], [10.438, 2.014, 18.303], [6.649, 5.426, 16.582]]}, "notes_on_the_results": {"known_limit": "Where our DFT code holds a lanthanide's 4f shell in the core, it uses pslibrary's PAW files with an added f projector. That projector was set by agreement with VASP, so a repeat in VASP isn't wholly independent. "}, "run_times": ["melt and quench of 2 cells with the learned potential PET-MAD, 64 runs (167 atoms): 2,138 to 7,939 s each on 4 vCPUs (AMD EPYC, Intel Xeon).", "r²SCAN relaxation in our DFT code, 128 runs (167 atoms): 136 to 1,283 s each on 16 vCPUs (AMD EPYC, Intel Xeon).", "HSE06 single point in our DFT code, 4 runs (167 atoms): 531 to 1,352 s each on 16 vCPUs (AMD EPYC, Intel Xeon)."]}